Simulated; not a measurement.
{"series": "Binding of HO₂⁻, to give M(II) with 3 × peroxide, at a net charge of −1", "what_changes": "the element M", "about": "These values are gathered from the members' own records, and the series may have further members that aren't given here. A pair of members is compared in the methods that have both. The methods disagree on it if two put it in opposite orders, each by more than any stated margin, and it's otherwise too close to tell if one is within that margin. Signs are counted likewise. A percentage is null where the mean size is within the margin. Agreement between methods doesn't show that they're right.", "quantities": [{"quantity": "log₁₀ K of binding, with 12 outer waters", "methods_and_checks": ["Single points in def2-TZVPD and SMD water, with any CCSD(T) in a local approximation (DLPNO) and near its basis limit, on B3LYP-D4's structures and vibrations of the lowest forms that a learned potential proposed, at 25 °C. Any CCSD(T) has ωB97M-V's outer waters. All methods share their arrangements, which scatter by about 6 kJ/mol a solute, so small differences between members may be chance. Against 553 binding constants that were measured, or follow from measured constants, ωB97M-V's values with 12 outer waters were 2.5 powers of ten off on average (50% of their mean size), with a mean error of +1.8. The other methods' average misses were: PBE0-D3(BJ) 3.3, r²SCAN-D4 2.9, CCSD(T) 2.5 (on 131). Between like-charged cases that differ only in the ion or the ligand, the 2741 changes were off by 67% of their measured mean size, and 92% of the 1754 of a power of ten or more had the right sign. Within one oxidation state, the 2708 changes were off by 67% of their measured mean size, and 92% of the 1736 of a power of ten or more had the right sign. The check of ωB97M-V, whose marks were 2 powers of ten, 50% and 85%, was missed."], "members": [{"member": "Mn", "note": "[Mn(HO₂)₂(H₂O)₄] + HO₂⁻ ⇌ [Mn(HO₂)₃(H₂O)₃]⁻ + H₂O.", "ωB97M-V": 1.3, "PBE0-D3(BJ)": 1.5, "r²SCAN-D4": 1.1}, {"member": "Co", "note": "[Co(HO₂)₂(H₂O)₃] + HO₂⁻ ⇌ [Co(HO₂)₃(H₂O)₃]⁻.", "ωB97M-V": 5.6, "PBE0-D3(BJ)": 3.4, "r²SCAN-D4": 4.2}, {"member": "Ni", "note": "[Ni(HO₂)₂(H₂O)₄] + HO₂⁻ ⇌ [Ni(HO₂)₃(H₂O)₃]⁻ + H₂O.", "ωB97M-V": 2.9, "PBE0-D3(BJ)": 1.5, "r²SCAN-D4": 2.7}, {"member": "Cu", "note": "[Cu(HO₂)₂(H₂O)₃] + HO₂⁻ ⇌ [Cu(HO₂)₃(H₂O)₂]⁻ + H₂O.", "ωB97M-V": 1.1, "PBE0-D3(BJ)": 1.2, "r²SCAN-D4": 0.5}, {"member": "Zn", "note": "[Zn(HO₂)₂(H₂O)₃] + HO₂⁻ ⇌ [Zn(HO₂)₃(H₂O)₂]⁻ + H₂O.", "ωB97M-V": -1.0, "PBE0-D3(BJ)": -0.9, "r²SCAN-D4": -1.7, "CCSD(T)": -0.6}, {"member": "Cd", "note": "[Cd(HO₂)₂(H₂O)₅] + HO₂⁻ ⇌ [Cd(HO₂)₃(H₂O)₂]⁻ + 3 H₂O.", "ωB97M-V": -3.4, "PBE0-D3(BJ)": 0.1, "r²SCAN-D4": -3.8}, {"member": "Pb", "note": "[Pb(HO₂)(H₂O₂)(OH)(H₂O)] + HO₂⁻ ⇌ [Pb(HO₂)₃]⁻ + 2 H₂O.", "ωB97M-V": 2.1, "PBE0-D3(BJ)": 2.4, "r²SCAN-D4": 1.6}], "agreement": {"margin": 0.5, "all methods": {"on_each_member's_sign": {"agree": 5, "disagree": 0, "too_close_to_tell": 2}, "on_each_pair's_order": {"agree": 15, "disagree": 2, "too_close_to_tell": 4}}, "PBE0-D3(BJ) against ωB97M-V": {"on_each_member's_sign": {"agree": 6, "disagree": 0, "too_close_to_tell": 1}, "on_each_pair's_order": {"agree": 16, "disagree": 2, "too_close_to_tell": 3}, "mean_difference": 0.0857, "mean_absolute_difference_as_percent_of_the_mean_size": 44.8, "mean_absolute_difference_in_changes_between_members_as_percent_of_their_mean_size": 57.5}, "r²SCAN-D4 against ωB97M-V": {"on_each_member's_sign": {"agree": 6, "disagree": 0, "too_close_to_tell": 1}, "on_each_pair's_order": {"agree": 19, "disagree": 0, "too_close_to_tell": 2}, "mean_difference": -0.571, "mean_absolute_difference_as_percent_of_the_mean_size": 23.0, "mean_absolute_difference_in_changes_between_members_as_percent_of_their_mean_size": 13.4}}}, {"quantity": "log₁₀ K of binding, with no outer waters", "methods_and_checks": ["Single points in def2-TZVPD and SMD water, with any CCSD(T) in a local approximation (DLPNO) and near its basis limit, on B3LYP-D4's structures and vibrations of the lowest forms that a learned potential proposed, at 25 °C. Each species' form was chosen by ωB97M-V, allowing for outer waters, and so needn't be its lowest without them, or in another method. Against 553 binding constants that were measured, or follow from measured constants, ωB97M-V's values with no outer waters were 9.3 powers of ten off on average (185% of their mean size), with a mean error of +9.3. The other methods' average misses were: PBE0-D3(BJ) 10.0, r²SCAN-D4 10.1, LC-ωPBE-D3(BJ) 10.4, CCSD(T) 9.1 (on 188). Between like-charged cases that differ only in the ion or the ligand, the 2741 changes were off by 121% of their measured mean size, and 93% of the 1754 of a power of ten or more had the right sign. Within one oxidation state, the 2708 changes were off by 120% of their measured mean size, and 93% of the 1736 of a power of ten or more had the right sign. The check of ωB97M-V, whose marks were 2 powers of ten, 50% and 85%, was missed."], "members": [{"member": "Mn", "note": "[Mn(HO₂)₂(H₂O)₄] + HO₂⁻ ⇌ [Mn(HO₂)₃(H₂O)₃]⁻ + H₂O.", "ωB97M-V": 4.7, "PBE0-D3(BJ)": 5.5, "r²SCAN-D4": 6.9, "LC-ωPBE-D3(BJ)": 4.6}, {"member": "Co", "note": "[Co(HO₂)₂(H₂O)₃] + HO₂⁻ ⇌ [Co(HO₂)₃(H₂O)₃]⁻.", "ωB97M-V": 6.1, "PBE0-D3(BJ)": 4.8, "r²SCAN-D4": 6.4, "LC-ωPBE-D3(BJ)": 3.8}, {"member": "Ni", "note": "[Ni(HO₂)₂(H₂O)₄] + HO₂⁻ ⇌ [Ni(HO₂)₃(H₂O)₃]⁻ + H₂O.", "ωB97M-V": 8.2, "PBE0-D3(BJ)": 8.9, "r²SCAN-D4": 10.9, "LC-ωPBE-D3(BJ)": 8.5}, {"member": "Cu", "note": "[Cu(HO₂)₂(H₂O)₃] + HO₂⁻ ⇌ [Cu(HO₂)₃(H₂O)]⁻ + 2 H₂O.", "ωB97M-V": 9.7, "PBE0-D3(BJ)": 10.5, "r²SCAN-D4": 11.2, "LC-ωPBE-D3(BJ)": 10.7}, {"member": "Zn", "note": "[Zn(HO₂)₂(H₂O)₃] + HO₂⁻ ⇌ [Zn(HO₂)₃(H₂O)₂]⁻ + H₂O.", "ωB97M-V": 7.6, "PBE0-D3(BJ)": 7.7, "r²SCAN-D4": 8.6, "LC-ωPBE-D3(BJ)": 7.4, "CCSD(T)": 7.9}, {"member": "Cd", "note": "[Cd(HO₂)₂(H₂O)₄] + HO₂⁻ ⇌ [Cd(HO₂)₃(H₂O)₂]⁻ + 2 H₂O.", "ωB97M-V": 6.7, "PBE0-D3(BJ)": 7.9, "r²SCAN-D4": 7.5, "LC-ωPBE-D3(BJ)": 7.5, "CCSD(T)": 7.7}, {"member": "Pb", "note": "[Pb(HO₂)(H₂O₂)(OH)] + HO₂⁻ ⇌ [Pb(HO₂)₃]⁻ + H₂O.", "ωB97M-V": 10.0, "PBE0-D3(BJ)": 10.9, "r²SCAN-D4": 12.8, "LC-ωPBE-D3(BJ)": 9.8, "CCSD(T)": 12.0}], "agreement": {"margin": 0.5, "all methods": {"on_each_member's_sign": {"agree": 7, "disagree": 0}, "on_each_pair's_order": {"agree": 17, "disagree": 2, "too_close_to_tell": 2}}, "PBE0-D3(BJ) against ωB97M-V": {"on_each_member's_sign": {"agree": 7, "disagree": 0}, "on_each_pair's_order": {"agree": 18, "disagree": 1, "too_close_to_tell": 2}, "mean_difference": 0.457, "mean_absolute_difference_as_percent_of_the_mean_size": 10.9, "mean_absolute_difference_in_changes_between_members_as_percent_of_their_mean_size": 37.4}, "r²SCAN-D4 against ωB97M-V": {"on_each_member's_sign": {"agree": 7, "disagree": 0}, "on_each_pair's_order": {"agree": 18, "disagree": 0, "too_close_to_tell": 3}, "mean_difference": 1.61, "mean_absolute_difference_as_percent_of_the_mean_size": 21.3, "mean_absolute_difference_in_changes_between_members_as_percent_of_their_mean_size": 50.8}, "LC-ωPBE-D3(BJ) against ωB97M-V": {"on_each_member's_sign": {"agree": 7, "disagree": 0}, "on_each_pair's_order": {"agree": 18, "disagree": 1, "too_close_to_tell": 2}, "mean_difference": -0.1, "mean_absolute_difference_as_percent_of_the_mean_size": 9.2, "mean_absolute_difference_in_changes_between_members_as_percent_of_their_mean_size": 50.4}, "CCSD(T) against ωB97M-V": {"on_each_member's_sign": {"agree": 3, "disagree": 0}, "on_each_pair's_order": {"agree": 2, "disagree": 0, "too_close_to_tell": 1}, "mean_difference": 1.1, "mean_absolute_difference_as_percent_of_the_mean_size": 13.6, "mean_absolute_difference_in_changes_between_members_as_percent_of_their_mean_size": 51.5}}}, {"quantity": "the product's shortest bond from the centre to that ligand, in Å", "methods_and_checks": ["B3LYP-D4 in C-PCM water, with no outer waters. Each species' form was chosen by ωB97M-V, allowing for outer waters, and so needn't be its lowest without them, or in another method."], "members": [{"member": "Mn", "note": "In [Mn(HO₂)₃(H₂O)₃]⁻.", "B3LYP-D4": 2.081}, {"member": "Co", "note": "In [Co(HO₂)₃(H₂O)₃]⁻.", "B3LYP-D4": 1.986}, {"member": "Ni", "note": "In [Ni(HO₂)₃(H₂O)₃]⁻.", "B3LYP-D4": 2.039}, {"member": "Cu", "note": "In [Cu(HO₂)₃(H₂O)]⁻.", "B3LYP-D4": 1.945}, {"member": "Zn", "note": "In [Zn(HO₂)₃(H₂O)₂]⁻.", "B3LYP-D4": 2.002}, {"member": "Cd", "note": "In [Cd(HO₂)₃(H₂O)₂]⁻.", "B3LYP-D4": 2.218}, {"member": "Pb", "note": "In [Pb(HO₂)₃]⁻.", "B3LYP-D4": 2.352}]}]}